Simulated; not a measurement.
{"formula": "CsSnVBr6", "space_group": "P312", "property": "Bader charges", "method": {"name": "r²SCAN+U+rVV10 (U = 1 eV on V), with Bader's analysis of the density", "program": "our DFT code", "known_error": "In our tests on over 100 crystals, our DFT code's and VASP's mean charges of an element differed by 0.01 e in the median, and by about 0.3 e at most, in perchlorates, where our DFT code's match a calculation with all the electrons."}, "notes": ["A Bader charge is not an oxidation state: in a salt it's usually smaller, and in an alloy it also counts how the atoms share the space.", "Our own script averages the atoms' charges, and gives any maximum of the density on a bond between two like atoms of a non-metal or metalloid to those atoms.", "The values leave out spin–orbit coupling.", "The remaining notes are on the crystal's structure and ground state.", "In our tests on five chlorides and bromides, the gap in r²SCAN with a U was up to 1.5 eV too narrow.", "r²SCAN+U+rVV10 can choose the wrong magnetic order, or give one to a crystal that really has none."], "caution": "The crystal's structure or ground state is in some doubt; see the notes after the results.", "values": {"mean_charges_e": {"Cs": 0.88, "Sn": 1.38, "V": 1.44, "Br": -0.62}, "mean_basin_volumes_Å3": {"Cs": 39.5, "Sn": 19.5, "V": 11.6, "Br": 38.6}}, "structure": {"cell": {"a": 6.992, "c": 8.064}, "sites": [["Cs", "1a", 0, 0, 0], ["Sn", "1d", "1/3", "2/3", 0.5], ["V", "1f", "2/3", "1/3", 0.5], ["Br", "6l", 0.3718, 0.0221, 0.6888]], "relaxed_in": "r²SCAN+U+rVV10 (U = 1 eV on V)", "starting_structure": "a calculated one from the Alexandria database"}, "ground_state": {"method": "r²SCAN+U+rVV10", "program": "our DFT code", "energy_above_hull_meV_per_atom": 90, "magnetic_order": "antiferromagnetic", "kind_of_order_is_decided_in_this_method": false}, "notes_on_the_results": {"notes": ["The basins leave out 12% of the cell, where the density is under 0.001 electrons per bohr³.", "The remaining notes are on the crystal's structure and ground state.", "The magnetic order is undecided, since the lowest states are too close to rank with confidence.", "The gap depends on the order: in r²SCAN+U+rVV10 and on the same k-points, another state, with a net moment of 2.0 μB per formula unit, has a gap that is 0.06 eV narrower."]}, "run_times": {"this_property": ["Our DFT code, r²SCAN+U+rVV10 single point with Bader charges (18 atoms, 54 k-points, spin-polarised): 72 s on 16 vCPUs (Intel Xeon)."]}}